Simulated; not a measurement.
{"material": "amorphous SiO₂/largely crystalline HfO₂ with an oxide layer of 75% La and 25% Mg", "family": "dipole layers between amorphous silica and largely crystalline hafnia", "design": {"dopant": "La", "codopant": "Mg", "share": 25}, "added_cations_1e14_per_cm2": {"La": 5.44, "Mg": 1.81}, "method": "Learned potentials made this structure. NEP89 quenched the two films, and PET-MAD relaxed them, and then, with every mass set to 25 u, melted the middle of the stack at 5000 K, held it at 3200 K for 4.5 ps, cooled it to 1400 K in 9 ps and then to 100 K, and relaxed it. r²SCAN at 500 eV (PAW, Γ point, dipole correction) then relaxed it for up to 12 steps, towards 0.12 eV/Å. Atoms tagged 0 stayed where the potentials put them, and those tagged 2 moved as one body. The undoped stacks' and crystalline oxides' values were calculated beforehand in the DFT code, with the same PAW files. A threshold shift is the vacuum step of a blank, which is the same stack with a layer of HfO₂, less this stack's.", "check_against_measurements": "This method missed its check: for six elements, differences between mean shifts were 0.32 V off, where 0.25 was allowed and predicting no change gives 0.44. That supports a large change's direction, and not its size. The other quantities are unchecked.", "limits": "There is no silicon channel, gate metal or fixed charge, and the layer was put at the interface by hand. The potentials have no explicit long-range electrostatics. PET-MAD's energies favour large dipoles more than r²SCAN's do, so it probably exaggerates differences between layers. The slab's free faces can set its gap. The melt's height is fixed by an assumed volume for each oxide, which the added thickness mostly repeats.", "note": "This is one small glass. Its step scatters from glass to glass by 0.6 to 1.2 V, depending on the layer, so only the mean of many is a prediction. A state's shares are as the DFT code divides it among the atoms, and another division would give other shares.", "zero_of_the_shifts": "The blank only adds HfO₂ to HfO₂, which should shift nothing, yet its vacuum step lies 0.26 ± 0.05 V from that of the stack with no layer, for an unknown cause. So the zero of these shifts is unsure by about that much, and those from the blank were mostly more negative than the measured ones.", "threshold_shift_of_all_cells_V": {"mean": -0.544, "standard_error": 0.069, "cells": 126, "mean_from_the_stack_with_no_layer": -0.279}, "r2SCAN": {"vacuum_step_hafnia_less_silica_eV": 0.364, "slab_gap_eV": 3.599, "highest_filled_state_shares": {"O": 0.95, "Si": 0.0, "Hf": 0.05, "La": 0.0, "Mg": 0.0}, "lowest_empty_state_shares": {"O": 0.07, "Si": 0.01, "Hf": 0.0, "La": 0.92, "Mg": 0.0}, "threshold_shift_V": -1.913, "largest_force_left_eV_per_angstrom": 0.467, "dopants": {"La": {"effective_coordination_number": 5.01, "oxygen_bond_angstrom": 2.419, "share_of_its_oxygens_on_Si": 0.35, "share_of_its_oxygens_on_Hf": 0.74}, "Mg": {"effective_coordination_number": 4.28, "oxygen_bond_angstrom": 2.025, "share_of_its_oxygens_on_Si": 0.78, "share_of_its_oxygens_on_Hf": 0.33}}, "Si_O_Si_bridges": 42, "oxygens_on_one_Si": 12, "O_O_bonds": 0}, "structure_from_the_learned_potentials": {"cell_angstrom": [10.5, 10.5, 29.0], "elements": "O O Si O O O O O O O Si O O O Si Si O O Si Si O O Si Si O O Si O Si Si O Si Si Si Si Si O Si Si O Si O Si O O O O O Si O O O O O O Si O O O O O O O Si O O Si O O O O O Hf O O Hf O O O O O Hf Hf Hf O Hf O O O O Hf O O O Hf O O Hf Hf O O O O O O O Hf O O O Hf Hf Hf O O O O O O O O Hf O O O Hf Hf Hf O Hf O Hf O O Hf O O O O Hf Hf Hf O O O O La Mg O La O La O O O La O La O La O Mg O", "tags": "0101110100101101000010010111110001110000000001010000111101111101111110002112122122111122222122111122112112122111211221212211211212222112112212211111111111111111111", "positions_angstrom": [[8.918, 8.432, 8.423], [2.944, 1.021, 11.927], [9.775, 1.052, 7.189], [7.631, 10.032, 10.192], [9.536, 8.683, 11.192], [3.586, 9.709, 9.919], [4.837, 8.443, 8.021], [10.289, 4.605, 17.816], [6.283, 1.078, 8.637], [0.777, 1.049, 6.602], [6.315, 6.308, 10.911], [5.702, 6.305, 5.592], [1.124, 10.235, 10.483], [6.004, 3.672, 13.042], [7.134, 6.383, 6.465], [1.97, 7.568, 12.901], [3.78, 4.45, 5.338], [2.109, 9.531, 5.477], [1.842, 8.138, 6.318], [5.511, 2.351, 7.991], [5.756, 6.332, 12.449], [2.535, 3.349, 7.291], [4.111, 5.93, 5.988], [8.069, 3.803, 10.471], [6.579, 3.515, 7.768], [0.389, 7.928, 13.278], [0.549, 1.15, 9.963], [7.192, 1.527, 18.134], [9.668, 8.976, 12.831], [8.444, 8.636, 9.996], [4.159, 5.885, 7.612], [8.142, 3.76, 7.49], [2.794, 3.078, 8.86], [5.639, 1.468, 15.026], [2.379, 4.839, 11.409], [10.332, 3.186, 12.222], [8.94, 2.442, 6.89], [2.239, 0.499, 6.175], [9.228, 8.556, 6.832], [8.087, 7.658, 6.063], [5.133, 6.892, 8.455], [8.111, 5.044, 6.465], [3.501, 2.99, 6.027], [4.367, 2.756, 9.06], [4.866, 2.257, 6.517], [9.109, 4.11, 11.672], [2.849, 6.98, 5.669], [7.596, 2.266, 10.55], [3.508, 9.333, 8.35], [3.264, 0.193, 7.456], [6.653, 6.576, 8.007], [2.259, 8.384, 7.887], [7.356, 7.526, 10.615], [1.243, 3.964, 12.143], [2.669, 7.2, 14.293], [2.604, 10.15, 11.168], [0.204, 7.961, 6.375], [2.486, 4.381, 9.845], [10.389, 1.953, 11.174], [7.419, 5.224, 17.658], [2.685, 8.9, 12.235], [10.094, 10.428, 13.361], [8.663, 4.085, 9.001], [6.787, 0.916, 10.178], [4.986, 6.636, 10.029], [8.206, 8.641, 13.561], [5.031, 4.934, 13.119], [1.81, 1.924, 9.332], [10.223, 2.626, 13.729], [9.102, 10.183, 6.58], [2.8, 1.732, 5.244], [9.939, 0.973, 8.809], [10.408, 7.801, 23.329], [3.379, 4.961, 17.728], [6.539, 9.292, 17.716], [6.908, 2.554, 23.332], [5.593, 8.617, 14.945], [1.661, 3.847, 23.703], [3.408, 1.078, 21.942], [8.895, 2.685, 16.017], [10.406, 9.053, 21.746], [3.408, 2.552, 23.329], [3.885, 9.197, 16.056], [10.154, 9.067, 19.64], [2.247, 9.877, 15.291], [5.374, 0.743, 18.258], [8.658, 1.408, 23.756], [3.408, 6.329, 21.944], [6.909, 6.328, 21.943], [8.656, 9.097, 23.704], [8.658, 5.216, 22.231], [8.546, 10.157, 20.107], [10.409, 6.331, 21.94], [1.657, 1.406, 23.754], [0.111, 4.022, 15.837], [3.375, 10.319, 17.853], [1.832, 2.557, 19.358], [0.118, 3.806, 19.643], [3.408, 7.802, 23.331], [5.157, 1.406, 23.755], [0.797, 1.826, 16.741], [8.908, 5.016, 20.014], [10.407, 1.08, 21.943], [10.46, 10.226, 17.973], [8.475, 7.668, 19.518], [5.158, 6.656, 23.756], [2.965, 5.546, 15.859], [6.907, 9.052, 21.747], [10.407, 3.803, 21.749], [4.325, 1.538, 14.074], [7.422, 8.959, 15.959], [9.11, 1.33, 17.455], [6.909, 7.801, 23.33], [5.435, 10.367, 20.035], [9.313, 5.082, 14.896], [5.154, 3.847, 23.704], [8.654, 3.848, 23.706], [5.062, 4.915, 20.127], [6.908, 1.079, 21.944], [6.023, 2.762, 15.842], [8.66, 6.656, 23.756], [5.158, 10.466, 22.231], [4.681, 5.334, 14.636], [1.478, 10.102, 20.028], [3.408, 3.802, 21.746], [3.438, 3.975, 19.46], [6.767, 8.76, 19.709], [1.656, 10.467, 22.228], [5.217, 7.595, 19.631], [5.158, 5.217, 22.231], [5.157, 9.096, 23.704], [8.656, 10.467, 22.231], [6.907, 3.801, 21.748], [0.342, 7.538, 18.446], [1.677, 0.828, 18.347], [1.656, 9.097, 23.702], [8.649, 7.544, 16.546], [4.67, 2.469, 18.876], [3.408, 9.051, 21.746], [10.408, 2.552, 23.332], [9.046, 6.245, 18.22], [1.657, 5.217, 22.231], [1.656, 6.656, 23.756], [2.086, 3.806, 15.17], [5.706, 0.732, 11.351], [1.027, 5.972, 16.06], [6.114, 9.306, 12.795], [4.683, 2.183, 12.254], [6.839, 0.714, 14.151], [6.923, 3.65, 19.319], [2.085, 6.398, 11.739], [7.222, 4.586, 15.379], [9.522, 2.269, 19.178], [3.787, 4.401, 12.141], [5.171, 0.388, 16.19], [0.566, 8.133, 16.042], [6.845, 4.845, 10.593], [3.125, 7.535, 19.465], [1.766, 5.151, 20.104], [1.928, 1.472, 14.303], [3.186, 7.604, 16.962], [8.861, 1.177, 14.386], [8.724, 10.405, 15.964]]}, "structure_after_r2SCAN": {"cell_angstrom": [10.5, 10.5, 29.0], "elements": "O O Si O O O O O O O Si O O O Si Si O O Si Si O O Si Si O O Si O Si Si O Si Si Si Si Si O Si Si O Si O Si O O O O O Si O O O O O O Si O O O O O O O Si O O Si O O O O O Hf O O Hf O O O O O Hf Hf Hf O Hf O O O O Hf O O O Hf O O Hf Hf O O O O O O O Hf O O O Hf Hf Hf O O O O O O O O Hf O O O Hf Hf Hf O Hf O Hf O O Hf O O O O Hf Hf Hf O O O O La Mg O La O La O O O La O La O La O Mg O", "tags": "0101110100101101000010010111110001110000000001010000111101111101111110002112122122111122222122111122112112122111211221212211211212222112112212211111111111111111111", "positions_angstrom": [[8.918, 8.432, 8.423], [2.893, 1.111, 11.776], [9.775, 1.052, 7.189], [7.728, 9.982, 10.203], [9.638, 8.446, 11.085], [3.597, 9.689, 9.906], [4.837, 8.443, 8.021], [10.585, 3.877, 17.596], [6.283, 1.078, 8.637], [0.777, 1.049, 6.602], [6.33, 6.209, 10.876], [5.702, 6.305, 5.592], [1.111, 10.224, 10.399], [5.949, 3.414, 12.865], [7.134, 6.383, 6.465], [2.122, 7.59, 12.771], [3.78, 4.45, 5.338], [2.109, 9.531, 5.477], [1.842, 8.138, 6.318], [5.511, 2.351, 7.991], [5.796, 6.138, 12.41], [2.535, 3.349, 7.291], [4.111, 5.93, 5.988], [8.087, 3.724, 10.479], [6.579, 3.515, 7.768], [0.521, 7.677, 13.178], [0.58, 1.162, 9.912], [7.36, 0.738, 17.777], [9.761, 8.682, 12.725], [8.468, 8.553, 9.99], [4.159, 5.885, 7.612], [8.142, 3.76, 7.49], [2.794, 3.078, 8.86], [5.657, 0.891, 14.932], [2.386, 4.87, 11.377], [10.397, 3.172, 12.225], [8.94, 2.442, 6.89], [2.239, 0.499, 6.175], [9.228, 8.556, 6.832], [8.087, 7.658, 6.063], [5.133, 6.892, 8.455], [8.111, 5.044, 6.465], [3.501, 2.99, 6.027], [4.367, 2.756, 9.06], [4.866, 2.257, 6.517], [9.051, 3.997, 11.752], [2.849, 6.98, 5.669], [7.652, 2.179, 10.52], [3.508, 9.333, 8.35], [3.264, 0.193, 7.456], [6.653, 6.576, 8.007], [2.259, 8.384, 7.887], [7.338, 7.47, 10.598], [1.13, 4.209, 12.127], [2.977, 7.345, 14.091], [2.588, 10.213, 11.08], [0.204, 7.961, 6.375], [2.448, 4.362, 9.826], [10.486, 2.057, 11.066], [7.622, 4.459, 17.462], [2.624, 9.049, 12.221], [10.221, 10.144, 13.183], [8.663, 4.085, 9.001], [6.827, 0.84, 10.155], [4.997, 6.6, 10.023], [8.332, 8.281, 13.422], [5.068, 4.734, 13.024], [1.848, 1.87, 9.235], [10.436, 2.361, 13.611], [9.102, 10.183, 6.58], [2.8, 1.732, 5.244], [9.939, 0.973, 8.809], [10.662, 6.896, 23.085], [3.569, 4.158, 17.676], [6.783, 8.54, 17.488], [7.161, 1.648, 23.088], [5.819, 8.078, 14.735], [1.914, 2.942, 23.459], [3.662, 0.173, 21.698], [8.977, 2.055, 15.811], [10.66, 8.148, 21.502], [3.662, 1.647, 23.086], [4.003, 8.405, 15.808], [10.397, 8.259, 19.406], [2.252, 9.426, 15.658], [5.585, -0.142, 18.07], [8.912, 0.502, 23.512], [3.662, 5.424, 21.7], [7.163, 5.423, 21.699], [8.91, 8.191, 23.46], [8.912, 4.311, 21.987], [8.796, 9.333, 19.857], [10.663, 5.426, 21.696], [1.911, 0.5, 23.51], [0.278, 3.387, 15.608], [3.696, 9.316, 17.791], [2.014, 1.632, 18.995], [0.363, 2.938, 19.395], [3.662, 6.897, 23.087], [5.411, 0.501, 23.511], [0.841, 1.171, 16.512], [9.166, 4.188, 19.769], [10.661, 0.174, 21.699], [10.64, 9.438, 17.719], [8.745, 6.84, 19.33], [5.412, 5.751, 23.512], [3.211, 4.72, 15.866], [7.161, 8.146, 21.503], [10.661, 2.898, 21.505], [4.444, 0.752, 13.844], [7.65, 8.262, 15.719], [9.334, 0.619, 17.214], [7.163, 6.896, 23.086], [5.701, 9.477, 19.843], [9.43, 4.554, 14.868], [5.408, 2.942, 23.46], [8.908, 2.943, 23.462], [5.287, 4.024, 19.901], [7.162, 0.174, 21.7], [5.838, 2.276, 15.668], [8.914, 5.75, 23.512], [5.412, 9.561, 21.987], [4.798, 5.017, 14.579], [1.715, 9.278, 19.728], [3.661, 2.897, 21.502], [3.663, 3.026, 19.325], [7.033, 7.912, 19.467], [1.91, 9.561, 21.984], [5.543, 6.695, 19.317], [5.411, 4.311, 21.987], [5.411, 8.191, 23.46], [8.91, 9.562, 21.987], [7.161, 2.896, 21.504], [0.568, 6.743, 18.176], [1.938, -0.111, 17.964], [1.91, 8.192, 23.458], [8.829, 6.846, 16.367], [4.88, 1.572, 18.694], [3.662, 8.146, 21.502], [10.662, 1.647, 23.088], [9.262, 5.426, 18.027], [1.911, 4.312, 21.987], [1.91, 5.751, 23.512], [2.332, 3.02, 15.073], [5.714, 0.593, 11.262], [1.34, 5.291, 15.662], [6.14, 9.142, 12.713], [4.683, 1.922, 12.263], [6.974, 0.356, 14.062], [7.158, 2.792, 19.078], [2.296, 6.484, 11.574], [7.329, 3.942, 15.214], [9.575, 1.53, 18.969], [3.737, 4.366, 12.129], [5.226, -0.264, 16.01], [0.682, 7.457, 15.931], [6.846, 4.757, 10.521], [3.441, 6.695, 19.224], [1.981, 4.226, 19.895], [1.975, 0.814, 14.26], [3.458, 6.75, 16.705], [8.943, 0.711, 14.269], [8.921, 9.732, 15.719]]}, "run_times": ["melt and quench of 2 cells with the learned potential PET-MAD, 64 runs (163 atoms): 2,056 to 5,463 s each on 4 vCPUs (AMD EPYC, Intel Xeon).", "r²SCAN relaxation, 126 runs (163 atoms): 130 to 1,142 s each on 16 vCPUs (AMD EPYC, Intel Xeon).", "HSE06 single point, 4 runs (163 atoms): 418 to 1,018 s each on 16 vCPUs (AMD EPYC, Intel Xeon)."]}